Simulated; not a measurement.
{"formula": "VCr3Pd12", "space_group": "P4/mmm", "property": "orbital make-up of the electronic states", "method": {"name": "r²SCAN, with Löwdin's projections of the states", "program": "our DFT code", "known_error": "In our tests on 61 crystals, our DFT code and VASP agreed within 0.05 eV on a centre and 1 point on a share nine times in ten, but another choice of orbitals often changes a share by 10 to 60% of itself, and typically moves a centre by 0.1 eV, or by 0.3 for an early metal's d and 0.7 for a metal's p."}, "notes": ["Our DFT code projects the states on free atoms' orbitals, made orthogonal by Löwdin's method, and our own script averages over energy, so counts and shares are approximate.", "A shell's centre is the mean energy of the middle 80% of its filled states, over all its element's atoms, and its marks are the means around their 10% and 90% points. Its count includes its share of the bonds, so a formally empty shell has one too.", "Energies are from the Fermi level, and states are counted down to −12 eV, or −17 for V 3d and Cr 3d. A shell may have gaps between its marks, so its centre is a mean and needn't be a level. Weight in a distant band can pull a mark far out, and the centre too.", "Densities of states are of both spins, and are converged to about 5%, except beside narrow peaks and in dips. Those at the Fermi level are averaged over about 0.1 eV, so beside a steep edge they take in its tail.", "The rest of the states lies in shells that aren't named, such as most elements' outer s, or in no orbital, as between the atoms. Most metals' empty p shells aren't projected on, so their neighbours' counts and shares take in part of that weight.", "The remaining notes are on the crystal's structure and ground state.", "r²SCAN can give a metal moments that are too large, or that the real one lacks, and can choose the wrong order."], "structure": {"cell": {"a": 3.886, "c": 15.595}, "sites": [["V", "1a", 0, 0, 0], ["Cr", "1b", 0, 0, 0.5], ["Cr", "2g", 0, 0, 0.2502], ["Pd", "1c", 0.5, 0.5, 0], ["Pd", "1d", 0.5, 0.5, 0.5], ["Pd", "2h", 0.5, 0.5, 0.2487], ["Pd", "4i", 0, 0.5, 0.1224], ["Pd", "4i", 0, 0.5, 0.3748]], "relaxed_in": "r²SCAN", "starting_structure": "a calculated one from the Alexandria database"}, "values": {"filled_shells": {"V 3d": {"electrons_per_atom": 3.7, "centre_eV": -1.99, "lower_mark_eV": -4.7, "upper_mark_eV": -0.2}, "Cr 3d": {"electrons_per_atom": 4.8, "centre_eV": -1.82, "lower_mark_eV": -4.3, "upper_mark_eV": -0.3}, "Pd 4d": {"electrons_per_atom": 9.3, "centre_eV": -2.89, "lower_mark_eV": -4.8, "upper_mark_eV": -0.8}}, "states_at_the_fermi_level_per_eV_per_atom": 1.13, "mean_states_per_eV_per_atom_in_ranges_from_the_fermi_level": {"−1.5 to 0 eV": 1.31, "−0.3 to 0 eV": 1.43, "0 to 0.3 eV": 0.84, "0 to 1.5 eV": 0.51}, "shares_at_the_fermi_level_percent": {"Pd 4d": 61, "Cr 3d": 22, "V 3d": 9, "the rest": 8}, "states_at_the_fermi_level_per_eV_per_atom_of_its_element": {"V 3d": 1.71, "Cr 3d": 1.32, "Pd 4d": 0.91}}, "ground_state": {"method": "r²SCAN", "program": "our DFT code", "energy_above_hull_meV_per_atom": 0, "magnetic_order": "antiferromagnetic"}, "notes_on_the_results": {"notes": ["Within 1.5 eV of the Fermi level the density of states, per eV and atom and averaged over about 0.1 eV, is highest (1.58) at the lower end of that range. Within 1.5 eV of the Fermi level it is lowest (0.32) at the upper end of that range."]}, "run_times": {"this_property": ["Our DFT code, r²SCAN single point with density of states (32 atoms, 147 k-points, 720-point k-mesh for the density of states, spin-polarised): 4.8 min on 16 vCPUs (AMD EPYC)."]}}